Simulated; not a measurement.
{"formula": "Sc6In2ON", "space_group": "Fm-3m", "property": "electric field gradients and quadrupole couplings", "method": {"name": "r²SCAN", "program": "dft", "known_error": "In our tests on 74 crystals, 83 quadrupole couplings of various elements lay typically 10% from the measured ones, and within 25% four times in five, though small ones can be far off."}, "notes": ["The gradients are for atoms at rest. Vzz is the tensor's principal value of largest size. A coupling is the size of eQVzz/h, for the isotope's tabulated quadrupole moment Q (Stone, IAEA, INDC(NDS)-0833, 2021).", "Spin–orbit coupling is left out, which can move the gradients at and beside In. In our tests it moved some heavy elements' by next to nothing, and Bi's in Bi₂Se₃ by over half."], "values": {"sites": {"Sc": {"Vzz_1e21_V_per_m2": -4.54, "asymmetry": 0.0, "Vzz_axis": "along ⟨100⟩ (along its bonds to N and O)", "isotope": "45Sc", "quadrupole_coupling_size_MHz": 24.1, "highest_NQR_line_MHz": 5.17}, "In": {"Vzz_1e21_V_per_m2": 0.0}, "O": {"Vzz_1e21_V_per_m2": 0.0}, "N": {"Vzz_1e21_V_per_m2": 0.0}}}, "structure": {"cell": {"a": 8.89}, "sites": [["Sc", "24e", 0.2527, 0, 0], ["In", "8c", 0.25, 0.25, 0.25], ["O", "4a", 0, 0, 0], ["N", "4b", 0.5, 0.5, 0.5]], "relaxed_in": "r²SCAN", "starting_structure": "a calculated one from the Alexandria database"}, "ground_state": {"method": "r²SCAN", "program": "dft", "energy_above_hull_meV_per_atom": 0, "magnetic_order": "none"}, "notes_on_the_results": {"notes": ["Among the atoms of Sc, Vzz lies along 3 different directions."]}, "run_times": {"this_property": ["r²SCAN single point with electric field gradients, 2 runs (10 atoms): 13 s (10×10×10 k-mesh) and 18 s (13×13×13 k-mesh) on 4 vCPUs (AMD EPYC)."]}}